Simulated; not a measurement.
{"formula": "Hf3WAl8", "space_group": "R3m", "property": "orbital make-up of the electronic states", "method": {"name": "r²SCAN, with Löwdin's projections of the states", "program": "our DFT code", "known_error": "In our tests on 61 crystals, our DFT code and VASP agreed within 0.05 eV on a centre and 1 point on a share nine times in ten, but another choice of orbitals often changes a share by 10 to 60% of itself, and typically moves a centre by 0.1 eV, or by 0.3 for an early metal's d and 0.7 for a metal's p."}, "notes": ["Our DFT code projects the states on free atoms' orbitals, made orthogonal by Löwdin's method, and our own script averages over energy, so counts and shares are approximate.", "A shell's centre is the mean energy of the middle 80% of its filled states, over all its element's atoms, and its marks are the means around their 10% and 90% points. Its count includes its share of the bonds, so a formally empty shell has one too.", "Energies are from the Fermi level, and states are counted down to −17 eV. A shell may have gaps between its marks, so its centre is a mean and needn't be a level. Weight in a distant band can pull a mark far out, and the centre too.", "Densities of states are of both spins, and are converged to about 5%, except beside narrow peaks and in dips. Those at the Fermi level are averaged over about 0.1 eV, so beside a steep edge they take in its tail.", "The rest of the states lies in shells that aren't named, such as most elements' outer s, or in no orbital, as between the atoms. Most metals' empty p shells aren't projected on, so their neighbours' counts and shares take in part of that weight.", "These states are calculated without spin–orbit coupling, which would split Hf 5d and W 5d."], "structure": {"cell": {"a": 5.178, "c": 25.424}, "sites": [["Hf", "3a", 0, 0, 0], ["Hf", "3a", 0, 0, 0.1274], ["Hf", "3a", 0, 0, 0.5053], ["W", "3a", 0, 0, 0.6262], ["Al", "3a", 0, 0, 0.3145], ["Al", "3a", 0, 0, 0.8151], ["Al", "9b", 0.1664, 0.8336, 0.3971], ["Al", "9b", 0.1661, 0.8339, 0.8987]], "relaxed_in": "r²SCAN", "starting_structure": "a calculated one from the Alexandria database"}, "values": {"filled_shells": {"Hf 5d": {"electrons_per_atom": 3.2, "centre_eV": -2.34, "lower_mark_eV": -5.9, "upper_mark_eV": -0.5}, "W 5d": {"electrons_per_atom": 5.2, "centre_eV": -2.29, "lower_mark_eV": -4.8, "upper_mark_eV": -0.6}, "Al 3p": {"electrons_per_atom": 2.3, "centre_eV": -4.51, "lower_mark_eV": -8.8, "upper_mark_eV": -1.7}}, "states_at_the_fermi_level_per_eV_per_atom": 0.38, "mean_states_per_eV_per_atom_in_ranges_from_the_fermi_level": {"−1.5 to 0 eV": 0.37, "−0.3 to 0 eV": 0.41, "0 to 0.3 eV": 0.51, "0 to 1.5 eV": 0.58}, "shares_at_the_fermi_level_percent": {"Hf 5d": 46, "W 5d": 19, "Al 3p": 19, "the rest": 16}, "states_at_the_fermi_level_per_eV_per_atom_of_its_element": {"Hf 5d": 0.69, "W 5d": 0.88, "Al 3p": 0.11}}, "ground_state": {"method": "r²SCAN", "program": "our DFT code", "energy_above_hull_meV_per_atom": 92, "magnetic_order": "none"}, "notes_on_the_results": {"notes": ["Within 1.5 eV of the Fermi level the density of states, per eV and atom and averaged over about 0.1 eV, is highest (0.68) at +0.35 eV. Within 1.5 eV of the Fermi level it is lowest (0.16) at −0.45 eV."]}, "run_times": {"this_property": ["Our DFT code, r²SCAN single point with density of states (12 atoms, 8×8×8 k-mesh, 15×15×15 k-mesh for the density of states): 34 s on 16 vCPUs (AMD EPYC)."]}}